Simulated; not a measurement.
{"formula": "Ca3Pd5Al6", "space_group": "Pmmn", "property": "electric field gradients and quadrupole couplings", "method": {"name": "r²SCAN", "program": "our DFT code", "known_error": "In our tests on 74 crystals, 83 quadrupole couplings of various elements lay typically 10% from the measured ones, and within 25% four times in five, though small ones can be far off."}, "notes": ["The gradients are for atoms at rest. Vzz is the tensor's principal value of largest size. A coupling is the size of eQVzz/h, for the isotope's tabulated quadrupole moment Q (Stone, IAEA, INDC(NDS)-0833, 2021). A site's number counts its element's sites in the structure's order."], "caution": "Some of these results are doubtful; see the notes after them.", "structure": {"origin_choice": 2, "cell": {"a": 4.242, "b": 12.789, "c": 9.504}, "sites": [["Ca", "2a", 0.25, 0.25, 0.2307], ["Ca", "4e", 0.25, 0.5571, 0.2532], ["Pd", "2a", 0.25, 0.25, 0.6924], ["Pd", "4e", 0.25, 0.1361, 0.9564], ["Pd", "4e", 0.25, 0.5897, 0.6343], ["Al", "2b", 0.25, 0.75, 0.0735], ["Al", "2b", 0.25, 0.75, 0.4712], ["Al", "4e", 0.25, 0.096, 0.5121], ["Al", "4e", 0.25, 0.5643, 0.9207]], "relaxed_in": "r²SCAN", "starting_structure": "a calculated one from the Alexandria database"}, "values": {"sites": {"Ca1": {"Vzz_1e21_V_per_m2": 1.12, "asymmetry": 0.99, "isotope": "43Ca", "quadrupole_coupling_size_MHz": 1.1, "highest_NQR_line_MHz": 0.212}, "Ca2": {"Vzz_1e21_V_per_m2": 2.31, "asymmetry": 0.34, "isotope": "43Ca", "quadrupole_coupling_size_MHz": 2.28, "highest_NQR_line_MHz": 0.484}, "Pd1": {"Vzz_1e21_V_per_m2": 4.24, "asymmetry": 0.98, "isotope": "105Pd", "quadrupole_coupling_size_MHz": 67.7, "highest_NQR_line_MHz": 18.0}, "Pd2": {"Vzz_1e21_V_per_m2": 9.47, "asymmetry": 0.07, "isotope": "105Pd", "quadrupole_coupling_size_MHz": 151, "highest_NQR_line_MHz": 45.3}, "Pd3": {"Vzz_1e21_V_per_m2": -4.92, "asymmetry": 0.17, "isotope": "105Pd", "quadrupole_coupling_size_MHz": 78.5, "highest_NQR_line_MHz": 23.4}, "Al1": {"Vzz_1e21_V_per_m2": 3.47, "asymmetry": 0.41, "Vzz_axis": "along c", "isotope": "27Al", "quadrupole_coupling_size_MHz": 12.3, "highest_NQR_line_MHz": 3.58}, "Al2": {"Vzz_1e21_V_per_m2": 0.48, "asymmetry": 0.56, "Vzz_axis": "along a", "isotope": "27Al", "quadrupole_coupling_size_MHz": 1.72, "highest_NQR_line_MHz": 0.488}, "Al3": {"Vzz_1e21_V_per_m2": 1.1, "asymmetry": 0.31, "Vzz_axis": "towards a neighbouring Pd", "isotope": "27Al", "quadrupole_coupling_size_MHz": 3.91, "highest_NQR_line_MHz": 1.15}, "Al4": {"Vzz_1e21_V_per_m2": -1.07, "asymmetry": 0.6, "Vzz_axis": "towards a neighbouring Al", "isotope": "27Al", "quadrupole_coupling_size_MHz": 3.79, "highest_NQR_line_MHz": 1.07}}}, "ground_state": {"method": "r²SCAN", "program": "our DFT code", "energy_above_hull_meV_per_atom": 45, "magnetic_order": "none"}, "notes_on_the_results": {"notes": ["By Löwdin's projections, Al1's p orbital along the axis of Vzz holds 0.70 electrons, and the two across it 0.83 each on average; Al3's p orbital along the axis of Vzz holds 0.69 electrons, and the two across it 0.76 each on average; Al4's p orbital along the axis of Vzz holds 0.81 electrons, and the two across it 0.76 each on average. These counts move charge from anions to cations, so they compare only between sites with like neighbours, and to about 0.03 electron. In our tests an imbalance of under 0.2 electron followed the gradient poorly.", "The gradient at Pd1, Pd2 and Pd3 is what is left of large parts that cancel. In our repeats of gradients over 0.3 × 10²¹ V/m² that passed our other checks, our DFT code's and VASP's sizes differed by over a quarter at 3 of 36 sites of Pd and 12 of 55 of Pt.", "At Ca1, Ca2, Pd1, Pd2 and Pd3, a coarser mesh of k-points may change the gradient by up to a quarter, or by 0.04 × 10²¹ V/m² where it is small.", "Where the asymmetry is near 1, Vzz's sign and axis say little."]}, "run_times": {"this_property": ["Our DFT code, r²SCAN single point with electric field gradients, 2 runs (28 atoms): 12 s (120 k-points) and 32 s (192 k-points) on 16 vCPUs.", "Our DFT code, r²SCAN single point (28 atoms, 168 k-points): 20 s on 16 vCPUs (AMD EPYC).", "Together these used 17 vCPU-minutes."]}}